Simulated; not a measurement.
{"formula": "Gd3MoO7", "space_group": "P2_12_12_1", "property": "lattice thermal conductivity", "of": {"temperature_K": 300}, "method": {"name": "the phonons' Boltzmann equation with three-phonon, four-phonon and isotope scattering but none by spins, and wave-like tunnelling between branches, on forces from r²SCAN+U", "program": "The DFT code, phono3py 4.13 and FourPhonon 1.3, with our own scripts for the force constants", "known_error": "In our test of r²SCAN near 300 K on 44 crystals that are bonded in three dimensions, it lay typically 13% above single crystals' measured values and 50% above polycrystals', and one in ten was off by a factor of 2. None of those was a metal or a magnet, or held hydrogen."}, "notes": ["The crystal is taken as perfectly ordered, and any mixing of its elements on one kind of site, as in a solid solution, would usually lower the conductivity, and greatly if their masses differ widely.", "The conductivity is a mean over directions, for the perfect lattice as it is at 0 K, whether or not that survives to this temperature.", "The force constants were fitted to the forces in 70 randomly displaced supercells, with Born charges found by perturbation theory with PBEsol+U, on the crystal as relaxed in that, with a U of 4.38 eV on Mo.", "The forces are those of the antiferromagnetic state that was calculated, at 0 K. Heat that the spins carry is left out, and so is their scattering of phonons. That scattering would lower the lattice's part, above all where the spins are disordered. In our test at 300 K, MnF₂, MnO and MnTe, and NiO and Fe₂O₃ with a U, came out at 0.7 to 1.4 times their measured conductivities, but Cr₂O₃ at 3.4 times.", "The strongest bonds set the cubic forces' share, which says little of a loosely held atom.", "The carriers' medians are weighted by the heat that each mode carries, and that of the free path needn't be the product of the other two. These medians follow whichever modes still carry the heat, so more scattering can raise them.", "Branches are counted from the lowest at each wavevector.", "The phonons' mesh has 125 wavevectors, and a listed mode's share of the heat is that of all its equivalent wavevectors together. The modes nearest Γ also stand for the longer waves that the mesh misses, so their shares, and those of the lowest frequencies, depend on the mesh.", "Tunnelling between branches is in the conductivity, and is left out of the shares of the heat and of the medians.", "An element's sites are numbered in the order in which the structure lists them.", "The heat capacity and the diffusivity too are the vibrations' alone.", "Wavevectors q are in the reciprocal axes of the conventional cell.", "The remaining notes are on the crystal's structure and ground state.", "The gap in r²SCAN+U may be too narrow, but a U on Mo or W can also open a gap in a crystal that is really a metal.", "r²SCAN+U can choose the wrong magnetic order, or give one to a crystal that really has none."], "values": {"conductivity_W_per_m_K": 1.7, "conductivity_by_axis_W_per_m_K": {"a": 1.5, "b": 2.0, "c": 1.7}, "isotopically_pure_conductivity_W_per_m_K": 1.7, "conductivity_in_100_nm_grains_W_per_m_K": 1.4, "conductivity_by_axis_within_one_100_nm_grain_W_per_m_K": {"a": 1.2, "b": 1.7, "c": 1.4}, "frequency_below_which_heat_is_carried_in_100_nm_grains_cm-1": {"50%": 50, "90%": 290}, "percent_of_heat_by_the_lowest_three_branches_in_100_nm_grains": 56, "lattice_thermal_diffusivity_mm2_per_s": 0.7, "isochoric_heat_capacity_MJ_per_m3_K": 2.48, "heat_carriers": {"median_free_path_nm": 23, "median_speed_km_per_s": 2.7, "median_lifetime_ps": 7.9, "percent_of_heat_capacity_that_carries_half_the_heat": 0.24}, "frequency_below_which_heat_is_carried_cm-1": {"50%": 39, "90%": 216}, "percent_of_heat_by_frequency_cm-1": {"0 to 50": 61, "50 to 100": 17, "100 to 150": 6, "150 to 200": 5, "200 to 250": 2, "250 to 300": 2, "300 to 350": 1, "350 to 400": 1, "over 400": 5}, "percent_of_heat_by_branch": {"1": 24, "2": 38, "3": 6, "4": 4, "5": 1, "6": 1, "7 to 132": 28}, "modes_that_carry_the_most_heat": [{"branch": 1, "at": "q = (1/5, 0, 0)", "equivalent_wavevectors": 2, "frequency_cm-1": 24, "speed_km_per_s": 2.7, "lifetime_ps": 52, "percent_of_heat": 8.2}, {"branch": 2, "at": "q = (0, 0, 1/5)", "equivalent_wavevectors": 2, "frequency_cm-1": 23, "speed_km_per_s": 3.5, "lifetime_ps": 46, "percent_of_heat": 7.5}, {"branch": 2, "at": "q = (1/5, 0, 1/5)", "equivalent_wavevectors": 4, "frequency_cm-1": 33, "speed_km_per_s": 2.8, "lifetime_ps": 23, "percent_of_heat": 6.1}, {"branch": 2, "at": "q = (0, 1/5, 0)", "equivalent_wavevectors": 2, "frequency_cm-1": 31, "speed_km_per_s": 3.4, "lifetime_ps": 23, "percent_of_heat": 5.8}, {"branch": 2, "at": "q = (1/5, 1/5, 1/5)", "equivalent_wavevectors": 8, "frequency_cm-1": 40, "speed_km_per_s": 2.8, "lifetime_ps": 12, "percent_of_heat": 5.3}, {"branch": 1, "at": "q = (0, 1/5, 0)", "equivalent_wavevectors": 2, "frequency_cm-1": 24, "speed_km_per_s": 2.7, "lifetime_ps": 31, "percent_of_heat": 5.0}, {"branch": 2, "at": "q = (0, 1/5, 1/5)", "equivalent_wavevectors": 4, "frequency_cm-1": 31, "speed_km_per_s": 2.8, "lifetime_ps": 15, "percent_of_heat": 4.0}, {"branch": 3, "at": "q = (0, 1/5, 0)", "equivalent_wavevectors": 2, "frequency_cm-1": 50, "speed_km_per_s": 4.8, "lifetime_ps": 5.1, "percent_of_heat": 2.6}], "heat_capacity_weighted_anharmonic_linewidth_percent_of_frequency": 3.9, "cubic_forces_at_classical_thermal_displacements_percent_of_harmonic": 15, "four_phonon_percent_of_heat_carrying_phonons_scattering": 12, "tunnelling_percent_of_conductivity": 38}, "structure": {"cell": {"a": 7.489, "b": 7.473, "c": 10.569}, "sites": [["Gd", "4a", 0.038, 0.0134, 0.2443], ["Gd", "4a", 0.1987, 0.2535, 0.5173], ["Gd", "4a", 0.217, 0.2444, 0.9673], ["Mo", "4a", 0.004, 0.5, 0.7495], ["O", "4a", 0.0006, 0.7674, 0.3826], ["O", "4a", 0.038, 0.7483, 0.116], ["O", "4a", 0.0892, 0.2539, 0.7432], ["O", "4a", 0.1244, 0.5535, 0.6023], ["O", "4a", 0.1799, 0.9626, 0.6246], ["O", "4a", 0.1977, 0.5323, 0.8724], ["O", "4a", 0.2169, 0.961, 0.8725]], "relaxed_in": "r²SCAN+U (U = 2.7 eV on Mo)", "starting_structure": "a calculated one from the Materials Project"}, "ground_state": {"method": "r²SCAN+U", "program": "dft", "energy_above_hull_meV_per_atom": 0, "magnetic_order": "antiferromagnetic"}, "notes_on_the_results": {"notes": ["The conductivity would be 11% higher without four-phonon scattering, and unchanged in the relaxation-time approximation.", "Our own correction for the longest sound waves, which phono3py's mesh samples poorly, gives 13% of the conductivity.", "The grains' walls are taken to scatter every phonon. The conductivity in grains includes 0.66 W/(m K) of tunnelling, which was calculated again with the walls' scattering added to the modes' widths. The values by axis within one grain include tunnelling.", "Tunnelling isn't calculated again for the mean values without four-phonon scattering and with one isotope of each element, but is held at 0.66 W/(m K).", "By the fitted force constants, the lowest optical mode at Γ is 53 cm⁻¹, with 64% of its kinetic energy on Gd (30% on Gd1 and 19% on Gd2) and 36% on O (20% on O6); and the lowest mode of the waves that double the cell, at q = (0, 0, 1/2), is 45 cm⁻¹, moving the atoms mostly along a, with 73% of its kinetic energy on Gd (29% on Gd1 and 23% on Gd3) and 19% on O. A mode can be low because its atoms are heavy, so these shares needn't show which atom is held most loosely.", "A separate calculation of its harmonic spectrum, by frozen waves, found no imaginary mode at its own wavevectors."]}, "run_times": {"this_property": ["Drawing of randomly displaced supercells: 14 s on 4 vCPUs (Intel Xeon).", "r²SCAN+U single point, 72 runs (spin-polarised): from 1.7 min (132 atoms, 4 k-points) to 15 min (220 atoms, 6 k-points) on 16 vCPUs (AMD EPYC), summing to 7.4 h.", "r²SCAN+U single point, 2 runs (220 atoms, 2×2×2 k-mesh, spin-polarised): 8.5 to 9.1 min each on 32 vCPUs (AMD EPYC).", "PBEsol+U single point, 3 runs (44 atoms, spin-polarised): from 32 s (3×3×3 k-mesh) to 1.9 min (72 k-points) on 16 vCPUs (AMD EPYC), summing to 3.1 min.", "PBEsol+U search for the lowest filling of the orbitals (44 atoms, 4 k-points, spin-polarised, light settings): 3.0 min on 16 vCPUs (AMD EPYC).", "PBEsol+U relaxation (44 atoms, 3×3×3 k-mesh, spin-polarised, 9 steps): 2.0 min on 16 vCPUs (AMD EPYC).", "PBEsol+U single point with band energies, 4 runs (44 atoms, 72 k-points, spin-polarised): from 92 s (bands at 10 k-points) to 3.6 min (bands at 57 k-points) on 16 vCPUs (AMD EPYC), summing to 9.9 min.", "PBEsol+U DFPT permittivity and Born charges with their ground state (44 atoms, 36 k-points, 96-point k-mesh for the field's response in a reduced basis, spin-polarised): 22 min on 32 vCPUs (AMD EPYC).", "phono3py and FourPhonon, phonon Boltzmann transport with three-phonon scattering and randomly sampled four-phonon processes, after a fit of force constants to given forces (44 atoms, 125 three-phonon q-points): 21 min on 16 vCPUs (Intel Xeon).", "Together these used 150 vCPU-hours."]}}